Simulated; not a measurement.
{"formula": "Ba2In2SnBi4", "space_group": "C2/m", "property": "relaxed structure and formation energy", "method": {"name": "r²SCAN+rVV10", "program": "dft"}, "notes": ["A learned potential took the relaxation's first steps, and DFT finished it. No distortion of lower symmetry was looked for, except any that an order of spins or orbitals brings, so the crystal may be unstable against one.", "The values with spin–orbit coupling rest on a further run, with no atom moved. All the others leave it out.", "The hull is built from a list of measured and predicted phases of these elements, in the same method. Most of those were relaxed by a learned potential and then loosely by DFT, which in a few left the potential's cell as it was.", "Without spin–orbit coupling, which lowers free atoms of Tl, Pb, Bi and Po, the cohesive energy is too high.", "The states at the Fermi level are averaged over about 0.1 eV.", "A label such as Bi1 counts that element's sites, in the structure's order.", "The formation energy is relative to bcc Ba, fcc In, grey Sn and rhombohedral Bi.", "Our list of phases has no other structure of this formula, so none was compared."], "values": {"formation_energy_eV_per_atom": -0.528, "energy_above_hull_meV_per_atom": 43, "cohesive_energy_eV_per_atom": 3.13, "band_gap_eV": 0.0, "states_at_fermi_level_per_eV_per_atom": 0.41, "unenhanced_sommerfeld_coefficient_mJ_per_K2_per_mol_of_atoms": 0.96, "density_g_per_cm3": 7.87, "volume_Å3_per_atom": 34.19, "magnetic_order": "none", "formation_energy_with_spin_orbit_eV_per_atom": -0.522, "band_gap_with_spin_orbit_eV": 0.0, "states_at_fermi_level_with_spin_orbit_per_eV_per_atom": 0.4, "dimensions_of_bonding": 3, "is_polar": false, "nearest_neighbours_Å": {"In–Bi": 2.97, "Sn–Bi": 3.32, "Ba–Bi": 3.54}, "neighbours": {"Ba": "8 Bi at 3.54 to 3.90 Å, 3 In (1 at 3.54 and 2 at 3.78 Å), 2 Sn at 4.04 and 4.12 Å and 1 Ba at 4.22 Å", "In": "5 Bi (4 at 2.97 to 3.17 and 1 at 3.70 Å) and 3 Ba (1 at 3.54 and 2 at 3.78 Å)", "Sn": "6 Bi at 3.32 Å, 4 In at 3.90 Å and 4 Ba (2 at 4.04 and 2 at 4.12 Å)", "Bi1": "3 In (2 at 3.03 and 1 at 3.17 Å), 1 Sn at 3.32 Å and 4 Ba (1 at 3.54, 2 at 3.79 and 1 at 3.85 Å)", "Bi2": "2 In at 2.97 and 3.70 Å, 1 Bi at 3.26 Å, 2 Sn at 3.32 Å and 4 Ba (2 at 3.75 and 2 at 3.90 Å) [1 more Bi at 3.76 Å]"}, "lowest_mixture_of_other_formulas": [{"formula": "BaIn2Bi2", "space_group": "P2_1/m", "share_of_atoms": 0.556, "formation_energy_eV_per_atom": -0.538, "structure_is_by_analogy": true}, {"formula": "BaBi2", "space_group": "P2_1/m", "share_of_atoms": 0.333, "formation_energy_eV_per_atom": -0.817, "structure_is_by_analogy": true}, {"formula": "Sn", "share_of_atoms": 0.111}], "energy_above_that_mixture_meV_per_atom": 43}, "structure": {"cell": {"a": 17.202, "b": 5.479, "c": 6.983, "beta": 110.77}, "sites": [["Ba", "4i", 0.1312, 0, 0.6218], ["In", "4i", 0.3364, 0, 0.9843], ["Sn", "2a", 0, 0, 0], ["Bi", "4i", 0.2063, 0, 0.2108], ["Bi", "4i", 0.4893, 0, 0.7228]], "relaxed_in": "r²SCAN+rVV10", "before_relaxation": {"source": "a calculated one from the Alexandria database", "space_group": "C2/m", "cell": {"a": 17.312, "b": 5.5, "c": 7.187, "beta": 109.78}, "sites": [["Ba", "4i", 0.1322, 0, 0.6261], ["In", "4i", 0.3379, 0, 0.9868], ["Sn", "2a", 0, 0, 0], ["Bi", "4i", 0.2046, 0, 0.2093], ["Bi", "4i", 0.4886, 0, 0.7195]]}}, "notes_on_the_results": {"notes": ["No moments survive from a start with parallel spins."], "on_the_method": {"known_error": "On compounds with a large volume per atom in our tests, it missed measured formation enthalpies by 0.06 eV per atom and volumes by 1.7% on average. Its competing phases and elements may have used any of our builds. Put on one zero, their energies agreed within 0.13 meV per atom in nine of ten, but about one magnetic run in fifty ended in another state."}}, "run_times": {"relaxation_and_ground_state": ["The learned potential PET-MAD, first guess at the structure, which DFT may not use (9 atoms): 12 s on 4 vCPUs (AMD EPYC).", "r²SCAN+rVV10 single point, 2 runs (9 atoms): 11 s (120 k-points, light settings) and 15 s (36 k-points, spin-polarised) on 4 vCPUs (AMD EPYC).", "r²SCAN+rVV10 single point, 2 runs (9 atoms): 9 s (120 k-points, spin-polarised, light settings) and 12 s (315 k-points) on 16 vCPUs (AMD EPYC).", "r²SCAN+rVV10 relaxation, 2 runs (9 atoms): 25 s (144 k-points, 9 steps) and 40 s (315 k-points, 8 steps) on 16 vCPUs (AMD EPYC).", "r²SCAN+rVV10 single point with band energies (9 atoms, 147 k-points, bands at 216 k-points): 25 s on 16 vCPUs (AMD EPYC).", "r²SCAN+rVV10 single point with density of states (9 atoms, 72 k-points, 576-point k-mesh for the density of states): 11 s on 16 vCPUs (AMD EPYC).", "r²SCAN+rVV10+SOC single point with density of states (9 atoms, 72 k-points, 576-point k-mesh for the density of states): 35 s on 16 vCPUs (AMD EPYC).", "Together these used 44 vCPU-minutes."]}}